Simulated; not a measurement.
{"formula": "Al2SnO5", "space_group": "Cmcm", "property": "Raman spectrum", "method": {"name": "harmonic modes at Γ, from force constants, Born charges and Raman tensors by perturbation theory in r²SCAN, with Placzek's formula for a powder's areas at 532 nm and 300 K, off resonance", "program": "The DFT code, with our own scripts for the modes, their symmetries and their areas", "known_error": "In our tests on 40 insulators, half of 110 measured Raman lines were met within 1.4%, and nine in ten within 7%; the line of largest area was the one that is measured strongest in 8 of 10 crystals (whose spectra we took from memory), and no efficiency was set against a measured one."}, "notes": ["Strongest means of largest area. Widths aren't calculated, and a narrow line may stand taller.", "Only a few kinds of bond are examined in naming a mode's motion, so it may also stretch others.", "Wavevectors q are in the reciprocal axes of the conventional cell.", "The values leave out spin–orbit coupling.", "The remaining notes are on the crystal's structure and ground state.", "The gap in r²SCAN is typically 20 to 30% too narrow, by our tests."], "caution": "Some of these results are doubtful; see the notes after them.", "structure": {"cell": {"a": 3.637, "b": 9.571, "c": 10.057}, "sites": [["Al", "8f", 0, 0.1361, 0.0528], ["Sn", "4c", 0, 0.8133, 0.25], ["O", "4c", 0, 0.2226, 0.25], ["O", "8f", 0, 0.0435, 0.6097], ["O", "8f", 0, 0.3102, 0.5659]], "relaxed_in": "r²SCAN", "starting_structure": "a calculated one from the Alexandria database"}, "values": {"lines_allowed_by_symmetry": 24, "strongest_line_cm-1": 880, "strongest_line_percent_of_area": 28, "strongest_line_efficiency_1e-9_per_cm_per_sr": 61, "total_efficiency_1e-9_per_cm_per_sr": 220, "lines": [{"frequency_cm-1": 127, "symmetry": "B1g", "area_percent_of_strongest": 5, "kinetic_energy_and_motion": "Sn 89%"}, {"frequency_cm-1": 146, "symmetry": "Ag", "area_percent_of_strongest": 6, "kinetic_energy_and_motion": "Sn 78%, O 17%"}, {"frequency_cm-1": 185, "symmetry": "B3g", "area_percent_of_strongest": "<1", "kinetic_energy_and_motion": "Sn 73%, O 21%"}, {"frequency_cm-1": 191, "symmetry": "B2g", "area_percent_of_strongest": "<1", "kinetic_energy_and_motion": "O 99%"}, {"frequency_cm-1": 218, "symmetry": "B1g", "area_percent_of_strongest": 9, "kinetic_energy_and_motion": "O 99%"}, {"frequency_cm-1": 271, "symmetry": "B3g", "area_percent_of_strongest": "<1", "kinetic_energy_and_motion": "Al 62%, O 38%"}, {"frequency_cm-1": 288, "symmetry": "Ag", "area_percent_of_strongest": 13, "kinetic_energy_and_motion": "Al 69%, O 25%"}, {"frequency_cm-1": 334, "symmetry": "B1g", "area_percent_of_strongest": "<1", "kinetic_energy_and_motion": "Al 87%"}, {"frequency_cm-1": 335, "symmetry": "B2g", "area_percent_of_strongest": "<1", "kinetic_energy_and_motion": "Al 92%"}, {"frequency_cm-1": 394, "symmetry": "Ag", "area_percent_of_strongest": 86, "kinetic_energy_and_motion": "O 89%"}, {"frequency_cm-1": 402, "symmetry": "B3g", "area_percent_of_strongest": 1, "kinetic_energy_and_motion": "O 88%"}, {"frequency_cm-1": 422, "symmetry": "B3g", "area_percent_of_strongest": "<1", "kinetic_energy_and_motion": "O 58%, Al 33%; stretches Al–O"}, {"frequency_cm-1": 429, "symmetry": "Ag", "area_percent_of_strongest": 71, "kinetic_energy_and_motion": "O 87%"}, {"frequency_cm-1": 487, "symmetry": "B3g", "area_percent_of_strongest": "<1", "kinetic_energy_and_motion": "O 74%, Al 23%"}, {"frequency_cm-1": 513, "symmetry": "Ag", "area_percent_of_strongest": 7, "kinetic_energy_and_motion": "O 75%, Al 24%"}, {"frequency_cm-1": 525, "symmetry": "B3g", "area_percent_of_strongest": 21, "kinetic_energy_and_motion": "Al 61%, O 39%"}, {"frequency_cm-1": 539, "symmetry": "Ag", "area_percent_of_strongest": 13, "kinetic_energy_and_motion": "Al 67%, O 29%"}, {"frequency_cm-1": 600, "symmetry": "B3g", "area_percent_of_strongest": "<1", "kinetic_energy_and_motion": "O 87%; stretches Al–O"}, {"frequency_cm-1": 629, "symmetry": "Ag", "area_percent_of_strongest": 13, "kinetic_energy_and_motion": "O 83%, Al 17%; stretches Al–O"}, {"frequency_cm-1": 648, "symmetry": "B1g", "area_percent_of_strongest": "<1", "kinetic_energy_and_motion": "O 89%; stretches Al–O"}, {"frequency_cm-1": 699, "symmetry": "B2g", "area_percent_of_strongest": 2, "kinetic_energy_and_motion": "O 93%; stretches Al–O"}, {"frequency_cm-1": 755, "symmetry": "B1g", "area_percent_of_strongest": 4, "kinetic_energy_and_motion": "O 96%"}, {"frequency_cm-1": 878, "symmetry": "B3g", "area_percent_of_strongest": 6, "kinetic_energy_and_motion": "O 94%; stretches Al–O"}, {"frequency_cm-1": 880, "symmetry": "Ag", "area_percent_of_strongest": 100, "kinetic_energy_and_motion": "O 96%; stretches Al–O"}], "optical_modes_by_where_symmetry_allows_them": {"Raman": "8Ag + 5B1g + 3B2g + 8B3g", "infrared": "7B1u + 7B2u + 4B3u", "neither Raman nor infrared": "3Au"}, "mean_electronic_permittivity": 3.25}, "ground_state": {"method": "r²SCAN", "program": "dft", "energy_above_hull_meV_per_atom": 98, "magnetic_order": "none"}, "notes_on_the_results": {"notes": ["The line at 394 cm⁻¹ is 86% as strong as the strongest, so a small error could make them change places.", "In the vibration at 880 cm⁻¹, with the largest move of an atom taken as 0.1 Å, the first-order changes of length include −0.02 to +0.10 Å for Al–O (1.81 to 2.15 Å long, and changing most at 1.81) and −0.10 to 0.00 Å for Sn–O (1.97 to 2.20 Å long, and changing most at 1.97).", "For the three strongest lines, the sites with at least 15% of the kinetic energy are: O2 (94%) in the Ag line at 880 cm⁻¹; O1 (62%) and O3 (27%) in the Ag line at 394 cm⁻¹; O3 (78%) in the Ag line at 429 cm⁻¹. An element's sites are numbered in the structure's order.", "Its harmonic spectrum, by frozen waves, has a mode of 29i cm⁻¹ at q = (1/2, 0, 0), so the crystal may distort at 0 K, and all of this is for the undistorted structure."]}, "run_times": {"this_property": ["r²SCAN DFPT Γ-point phonons, permittivity and Born charges with their ground state (16 atoms, 80 k-points, further k-points of its own for the field's response): 5 s on one H100 GPU.", "r²SCAN DFPT Raman tensors and χ⁽²⁾ with their ground state (16 atoms, 50 k-points, 147-point k-mesh for the density and further k-points of its own for the field's response): 65 s on 16 vCPUs (Intel Xeon).", "Together these used 17 vCPU-minutes and 5 s of an H100."]}}